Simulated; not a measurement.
{"formula": "Na5Ce3Te8", "space_group": "R-3m", "property": "magnetic ground state among collinear orders", "method": {"name": "r²SCAN+rVV10", "program": "dft", "known_error": "On compounds of Ce, Yb and the actinides in our tests, it told rightly whether a magnet has a net moment or is an antiferromagnet in 29 of 41, and gave moments to 30 of 43 that have no magnetic order. Its competing phases and elements may have used any of our builds. Put on one zero, their energies agreed within 0.13 meV per atom in nine of ten, but about one magnetic run in fifty ended in another state."}, "notes": ["The moments are spins alone, and a site's is that within a sphere whose radius is about 0.4 of its atom's shortest bond.", "The values with spin–orbit coupling rest on a further run, with no atom moved and the spins started along c. All the others leave it out. A small change in Ce's spin doesn't show that the coupling matters little.", "r²SCAN leaves the 4f electron of trivalent Ce at the Fermi level, which can make an insulator a metal. A partly filled 4f shell has several states in r²SCAN, and a calculation can end in one that is up to 0.1 eV per atom above the lowest.", "r²SCAN+rVV10 can give a metal moments that are too large, or that the real one lacks, and can choose the wrong order.", "The moment on Ce is the spin alone, without the orbital moment, which opposes the spin and is usually larger."], "caution": "Some of these results are doubtful; see the notes after them.", "values": {"magnetic_order": "antiferromagnetic", "kind_of_order_is_decided_in_this_method": true, "net_moment_μB_per_formula_unit": 0.0, "site_moments_μB": {"Ce": [0.66, -0.66, 0.0]}, "with_spin_orbit": {"sizes_of_spin_moments_μB": {"Ce": {"from": 0.0, "to": 0.64}}}, "without_it_on_the_same_k_points": {"sizes_of_spin_moments_μB": {"Ce": {"from": 0.0, "to": 0.66}}}, "list_of_orders": [{"order": "the ground state's order (spins opposed in all of the Ce–Ce pairs at 4.50 Å and none at 7.78 Å)", "energy_meV_per_magnetic_atom": -21}, {"order": "parallel spins with other moments on Ce", "energy_meV_per_magnetic_atom": -20}, {"order": "spins opposed in none of the Ce–Ce pairs at 4.50 Å and all at 7.78 Å", "energy_meV_per_magnetic_atom": -0.5}, {"order": "parallel spins", "energy_meV_per_magnetic_atom": 0}]}, "structure": {"cell": {"a": 9.029, "c": 21.942}, "sites": [["Na", "3a", 0, 0, 0], ["Na", "3b", 0, 0, 0.5], ["Na", "9d", 0.5, 0, 0.5], ["Ce", "9e", 0.5, 0, 0], ["Te", "6c", 0, 0, 0.2525], ["Te", "18h", 0.1622, 0.8378, 0.5878]], "relaxed_in": "r²SCAN+rVV10", "starting_structure": "a calculated one from the Alexandria database"}, "ground_state": {"method": "r²SCAN+rVV10", "program": "dft", "energy_above_hull_meV_per_atom": 41}, "notes_on_the_results": {"notes": ["By their coarse meshes of k-points, the list's energies can be several meV off.", "Spins are opposed in all of the Ce–Ce pairs at 4.51 Å. The spins form alternating (110) layers, 4.5 Å apart.", "This is the lowest state found from five collinear starts. The list's distances and energies, per magnetic atom, are from rougher runs with fewer k-points, on the structure relaxed from parallel spins. With the two compared states relaxed and with the full k-points, this state lies 17.9 meV per magnetic atom below parallel spins. The list leaves out the state without moments, which lies at +137. The atoms that count as magnetic here are 2/3 of the Ce.", "In its magnetic order, a distortion shifts atoms by up to 0.03 Å, which is averaged out in the structure that is given. Before that averaging, 2/3 of Ce has 6 Te (2 at 3.11, 2 at 3.12 and 2 at 3.16 Å) and 1/3 has 6 Te (4 at 3.07 and 2 at 3.14 Å)."]}}